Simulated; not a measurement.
{"formula": "LaY2Ag", "space_group": "P4mm", "property": "orbital make-up of the electronic states", "method": {"name": "r²SCAN, with Löwdin's projections of the states", "program": "our DFT code", "known_error": "In our tests on 61 crystals, our DFT code and VASP agreed within 0.05 eV on a centre and 1 point on a share nine times in ten, but another choice of orbitals often changes a share by 10 to 60% of itself, and typically moves a centre by 0.1 eV, or by 0.3 for an early metal's d and 0.7 for a metal's p."}, "notes": ["Our DFT code projects the states on free atoms' orbitals, made orthogonal by Löwdin's method, and our own script averages over energy, so counts and shares are approximate.", "A shell's centre is the mean energy of the middle 80% of its filled states, over all its element's atoms, and its marks are the means around their 10% and 90% points. Its count includes its share of the bonds, so a formally empty shell has one too.", "Energies are from the Fermi level, and states are counted down to −12 eV, or −17 for La 5d and Y 4d. A shell may have gaps between its marks, so its centre is a mean and needn't be a level. Weight in a distant band can pull a mark far out, and the centre too.", "Densities of states are of both spins, and are converged to about 5%, except beside narrow peaks and in dips. Those at the Fermi level are averaged over about 0.1 eV, so beside a steep edge they take in its tail.", "The rest of the states lies in shells that aren't named, such as most elements' outer s, or in no orbital, as between the atoms. Most metals' empty p shells aren't projected on, so their neighbours' counts and shares take in part of that weight.", "The d shells of La and Y are wide enough to take in part of the neighbours' states, so their weight in the filled states and at the Fermi level can be too high.", "The f shell of La is empty in the free atom, so its count is mixed in from other states, and its weight in the filled states and at the Fermi level depends much on the projection.", "The remaining notes are on the crystal's structure and ground state.", "r²SCAN can give a metal moments that are too large, or that the real one lacks, and can choose the wrong order."], "caution": "The crystal's structure or ground state is in some doubt; see the notes after the results.", "values": {"filled_shells": {"La 5d": {"electrons_per_atom": 2.4, "centre_eV": -1.18, "lower_mark_eV": -3.4, "upper_mark_eV": -0.2}, "La 4f": {"electrons_per_atom": 0.1, "centre_eV": -0.86, "lower_mark_eV": -3.7, "upper_mark_eV": -0.1}, "Y 4d": {"electrons_per_atom": 2.0, "centre_eV": -1.04, "lower_mark_eV": -3.1, "upper_mark_eV": -0.2}, "Ag 4d": {"electrons_per_atom": 9.7, "centre_eV": -5.1, "lower_mark_eV": -5.3, "upper_mark_eV": -4.8}}, "states_at_the_fermi_level_per_eV_per_atom": 0.9, "mean_states_per_eV_per_atom_in_ranges_from_the_fermi_level": {"−1.5 to 0 eV": 0.96, "−0.3 to 0 eV": 0.81, "0 to 0.3 eV": 0.8, "0 to 1.5 eV": 1.22}, "shares_at_the_fermi_level_percent": {"Y 4d": 50, "La 5d": 27, "La 4f": 3, "Ag 4d": 2, "the rest": 18}, "states_at_the_fermi_level_per_eV_per_atom_of_its_element": {"La 5d": 0.99, "La 4f": 0.11, "Y 4d": 0.9, "Ag 4d": 0.057}}, "structure": {"cell": {"a": 3.726, "c": 8.681}, "sites": [["La", "1a", 0, 0, 0], ["Y", "1a", 0, 0, 0.4303], ["Y", "1b", 0.5, 0.5, 0.7059], ["Ag", "1b", 0.5, 0.5, 0.2419]], "relaxed_in": "r²SCAN", "starting_structure": "a calculated one from the Alexandria database"}, "ground_state": {"method": "r²SCAN", "program": "our DFT code", "energy_above_hull_meV_per_atom": 42, "magnetic_order": "antiferromagnetic"}, "notes_on_the_results": {"notes": ["Within 1.5 eV of the Fermi level the density of states, per eV and atom and averaged over about 0.1 eV, is highest (1.66) at the upper end of that range. Within 1.5 eV of the Fermi level it is lowest (0.55) at the lower end of that range.", "The remaining notes are on the crystal's structure and ground state.", "Against the structure on which the magnetic orders were first compared, the lowest one's relaxation strains the crystal by up to 3.4% and shifts atoms by up to 0.07 Å."]}, "run_times": {"this_property": ["Our DFT code, r²SCAN single point with density of states (8 atoms, 300 k-points, 1,296-point k-mesh for the density of states, spin-polarised): 69 s on 16 vCPUs (Intel Xeon)."]}}